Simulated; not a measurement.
{"formula": "Cs3Y2PaS6", "space_group": "C2/m", "property": "altermagnetism and spin splitting", "method": {"name": "r²SCAN+rVV10", "program": "dft", "known_error": "Its classing of a given order agreed with a second analysis for all 137 antiferromagnets in our tests, so it is as sure as the calculated order and structure."}, "notes": ["These values belong to the calculated collinear order, which may well not be the real one, and another order would have others.", "The values leave out spin–orbit coupling.", "The remaining notes are on the crystal's structure and ground state.", "Few compounds of Pa have been made, so a missing competing phase is likelier than usual.", "A partly filled 5f shell has several states in r²SCAN, and a calculation can end in one that is up to 0.1 eV per atom above the lowest, with another gap and another ranking of the magnetic orders.", "The moments on protactinium are the spins alone, without the orbital moment, which opposes the spin and is usually as large or larger. The real moments on protactinium, and their order, may be quite different, or they may vanish.", "r²SCAN puts the filled 5f levels of protactinium too high and the empty ones too low, which can close a gap.", "r²SCAN+rVV10 can give a metal moments that are too large, or that the real one lacks, and can choose the wrong order."], "structure": {"cell": {"a": 7.036, "b": 12.187, "c": 8.377, "beta": 106.26}, "sites": [["Cs", "2a", 0, 0, 0], ["Cs", "4g", 0, 0.3321, 0], ["Y", "4h", 0, 0.1666, 0.5], ["Pa", "2d", 0, 0.5, 0.5], ["S", "4i", 0.2291, 0, 0.6849], ["S", "8j", 0.2278, 0.3337, 0.6844]], "relaxed_in": "r²SCAN+rVV10", "starting_structure": "a calculated one from the Alexandria database"}, "values": {"is_altermagnet": false, "largest_spin_moment_within_a_sphere_μB": 0.99}, "ground_state": {"method": "r²SCAN+rVV10", "program": "dft", "energy_above_hull_meV_per_atom": 23, "magnetic_order": "antiferromagnetic"}, "notes_on_the_results": {"notes": ["In the calculated order, spins are parallel out to 7.04 Å, and opposed in all of the Pa–Pa pairs at 8.38 Å and in all at 9.31 Å. The real crystal's pattern can be another.", "It isn't an altermagnet, since a translation takes one spin's atoms to the other's, which makes the two spins' bands the same at every k-point. None of the orders that were searched is one."]}}